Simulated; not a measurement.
{"formula": "CaFeO2Cl", "space_group": "C2/m", "property": "Bader charges", "method": {"name": "r²SCAN+U (U = 2.5 eV on Fe), with Bader's analysis of the density", "program": "our DFT code", "known_error": "In our tests on over 100 crystals, our DFT code's and VASP's mean charges of an element differed by 0.01 e in the median, and by about 0.3 e at most, in perchlorates, where our DFT code's match a calculation with all the electrons."}, "notes": ["A Bader charge is not an oxidation state: in a salt it's usually smaller, and in an alloy it also counts how the atoms share the space.", "Our own script averages the atoms' charges, and gives any maximum of the density on a bond between two like atoms of a non-metal or metalloid to those atoms.", "The remaining notes are on the crystal's structure and ground state.", "In our tests on oxides, the gap in r²SCAN with a U missed measured ones by 0.5 eV on average, and was about as often too wide as too narrow.", "r²SCAN+U can choose the wrong magnetic order, or give one to a crystal that really has none."], "structure": {"cell": {"a": 10.04, "b": 3.821, "c": 8.719, "beta": 103.37}, "sites": [["Ca", "4i", 0.1091, 0, 0.2932], ["Fe", "4i", 0.3632, 0, 1.0006], ["O", "4i", 0.1827, 0, 0.0536], ["O", "4i", 0.4754, 0, 0.8369], ["Cl", "4i", 0.1642, 0, 0.6256]], "relaxed_in": "r²SCAN+U (U = 2.5 eV on Fe)", "starting_structure": "a measured one from the Crystallography Open Database"}, "values": {"mean_charges_e": {"Ca": 1.61, "Fe": 1.85, "O": -1.32, "Cl": -0.83}, "mean_basin_volumes_Å3": {"Ca": 12.8, "Fe": 8.6, "O": 14.3, "Cl": 31.3}}, "ground_state": {"method": "r²SCAN+U", "program": "our DFT code", "energy_above_hull_meV_per_atom": 0, "magnetic_order": "antiferromagnetic"}, "run_times": {"this_property": ["Our DFT code, r²SCAN+U single point with Bader charges (20 atoms, 140 k-points, spin-polarised): 36 s on 16 vCPUs (AMD EPYC)."]}}